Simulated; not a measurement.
{"film": "amorphous In–Ga–Zn oxide (In:Ga:Zn = 2:1:2)", "defect": "one H in an oxygen vacancy", "method": "Plane-wave PAW DFT in VASP 6.6.1, with the potentials In_d, Ga_d_GW, Zn, O and H, at 450 eV, in a periodic amorphous cell of about 72 metal atoms, made self-consistent at the one k-point (¼, ¼, ¼). Each run begins with a rough one in PBEsol, which in a charged cell gives a BRMIX warning, as it starts from neutral atoms. Every run is a single point at a structure that r²SCAN relaxed in our DFT code, in a cell that a learned potential had quenched. A defect's structure is a minimum from a search about one site. It needn't be the lowest there, nor its charge the stable one. The cell has one defect for about 100 O, and a uniform background cancels any charge. Its O are matched to the perfect film's by the least movement, which also names any vacant site, and a distance from the defect is from the nearest of that site and its H. r²SCAN and LAK are meta-GGAs, and HSE06 is a screened hybrid. A shift is a core electron's binding energy, as XPS sees it, less its element's mean in the perfect cell. An initial-state shift has no hole, and is that of the depth of r²SCAN's 1s level, for the metals too. A shift with the hole comes from the cost in total energy of taking an electron from one atom's O 1s, In 3d, Ga 2p or Zn 2p shell and out of the cell, while the valence electrons relax, without spin, and the atoms and the other core electrons are held. That cost less the 1s level's depth is set against its mean over eight O, or two atoms of that metal, drawn at random from the perfect cell, and the difference is added to the initial-state shift. A defect's cell is aligned with the perfect one on the levels of the half of the atoms that lie furthest from the defect. The atoms described are any hydroxyl's O, the nearest metal to any H on metal and, where electrons are trapped, the nearby metal or pair of metals whose spheres gain most s electrons in r²SCAN. Beside an H, those must also match the metals that hold the electrons in our DFT code. If that leaves no O or no metal, the most changed one is added, which is that within 4 Å whose 1s level the defect moves most, up or down. In, Ga and Zn count as bonded to O within 2.65, 2.35 and 2.5 Å, and to H within 2.45, 2.2 and 2.25, and H to O within 1.3.", "film's_making": "The film is modelled by 7 cubic, periodic and stoichiometric cells of 161 atoms, with no surface and no hydrogen of their own. A learned potential cooled each from a melt, at 10 K/ps from 1,900 to 700 K, at no pressure. 1 more of this film's cells was dropped for beginning to crystallise. r²SCAN relaxed the cells to zero pressure, though a cube keeps a shear stress of about 1 GPa, and aged them: it put a vacancy (neutral, and +2) or a proton at each O, or a hydride beside each metal atom, relaxed, undid that and relaxed again, and kept any form that was over 0.04 eV lower with no O–O or metal–metal bond. A wider search can still find lower ones. A sputtered or ALD film isn't made so, and its structure may differ.", "known_errors": "An initial-state shift can have the wrong sign beside a defect: in our first 450 or so defects, r²SCAN's hole added 0.4 to 1.0 eV at a hydroxyl, and took 0.3 to 1.0 eV from a metal with trapped electrons, 0.2 ± 0.1 from a hydride's metal and 0.1 ± 0.2 from an O beside a vacancy. Beside a charged defect that was alone, with no free carriers, the shifts would be roughly 0.2 eV higher for each positive charge and lower for each negative one, which can be 100% of them, and that isn't added. The few drawn atoms leave the zero of the shifts with a hole unsure by about 0.04 eV, or 8% of a shift of 0.5 eV. In five defects' cells, a cutoff of 600 eV or four k-points moved r²SCAN's shifts by at most 0.01 eV, or 2% of their mean size. Between gases, such shifts were within about 5% of those of PySCF with all electrons, though each metal had only two or three gases. No larger cell was tried, and no second code has repeated a film.", "lab_check": "Against hydroxyls' measured O 1s shifts in eight crystalline hydroxides and oxyhydroxides, r²SCAN's were 14% (0.16 eV) off on average, mostly too small, which passes our bar of 25%. LAK's and HSE06's were 12% off. In amorphous InGaZnO₄, ZnGa₂O₄ and ZnAl₂O₄, seven separations of O 1s from a metal's line, less the same in that metal's own oxide, were 92% (0.23 eV) off in r²SCAN, which misses that bar, though the sources themselves scatter by 0.1 to 0.3 eV. The shifts of metal–metal bonds in GaSe and InSe had the right sign and were 33% too small, but are too few for a test. No shift at a vacancy or a hydride was checked.", "series": "XPS shifts: single H atoms in oxygen vacancies in amorphous In–Ga–Zn oxide (In:Ga:Zn = 2:1:2)", "cell": {"name": "cell 7, site 105", "atoms_with_no_defect": "In28 Ga14 Zn28 O91", "side_Å": 12.69, "film's_density_g/cm³": 6.03}, "charge": "−1", "hydrogen_is": "H on metal", "metals_about_the_vacant_site_in_the_perfect_film": "In2Zn", "atoms_within_4_Å_of_the_defect_or_described_below,_by_their_numbers_in_this_cell,_xyz_in_Å": "the vacant site: -0.06 -0.31 3.50; H 160: 0.00 0.00 0.00; In 9: -0.38 -0.80 5.03; Zn 42: -1.19 0.64 2.59; Zn 45: 0.70 -1.72 2.75; In 3: -1.58 -0.25 -0.82; In 0: 1.68 0.85 0.53; O 84: 0.11 -2.05 -1.37; O 151: 0.05 1.80 1.70; O 157: 1.88 -1.31 1.16; Ga 36: 1.06 -0.72 -2.34; O 123: 2.31 0.29 -1.47; O 102: -2.03 1.82 -0.67; O 153: -2.51 -0.15 1.32; O 80: -0.53 0.15 -2.80; Zn 54: -0.52 2.99 -0.09; O 108: 1.56 -0.94 6.02; Ga 39: 1.01 -2.96 0.01; O 105: 1.52 -3.20 3.84; O 145: 1.60 2.94 -0.13; O 138: -0.55 -2.85 5.68; O 137: -1.36 -0.07 -6.03; O 100: -2.94 -2.16 3.54; O 144: -0.07 -3.13 1.56; O 127: -2.50 2.20 2.70; O 139: 3.46 -1.05 3.51; O 154: -3.41 -0.98 -1.29; Zn 69: 3.71 0.85 3.77", "about_this_form": ["A wider search in r²SCAN has since found a lower form at this site and charge.", "Its H is bonded as at charge +1, and metals nearby trap the two further electrons. Except in Ga-rich films with no In, such forms nearly always lie over their site's form at +1 in HSE06, even with the Fermi level at the conduction edge."], "atoms": [{"line": "O 1s of atom 127", "is": "the most changed O within 4 Å", "neighbours_(and_how_many_O_each_metal_has)": "Ga at 1.85 Å (4 O), Zn at 2.04 Å (3 O), In at 2.18 Å (5 O), Zn at 2.43 Å (5 O)", "from_the_defect_Å": 3.59, "in_the_perfect_film": "Ga at 1.90 Å (4 O), Zn at 1.96 Å (4 O), Zn at 2.02 Å (4 O), In at 2.42 Å (5 O)", "moved_from_there_Å": 0.49, "initial-state_shift_in_r²SCAN_eV": 0.08, "of_which_the_change_from_the_perfect_film_eV": -0.31, "shift_with_the_hole_eV": {"r²SCAN": -0.04, "LAK": -0.04, "HSE06": -0.05}}, {"line": "In 3d of atom 3", "is": "the nearest metal to an H on metal", "neighbours": "O at 2.03, 2.12, 2.27, 2.34 and 2.53 Å; H at 1.80 Å; nearest metal Ga at 3.08 Å", "from_the_defect_Å": 1.8, "in_the_perfect_film": "O at 2.05, 2.09, 2.15, 2.25, 2.40 and 2.48 Å; nearest metal Ga at 3.10 Å", "moved_from_there_Å": 0.14, "initial-state_shift_in_r²SCAN_eV": 0.29, "of_which_the_change_from_the_perfect_film_eV": 0.15, "shift_with_the_hole_eV": {"r²SCAN": 0.14, "LAK": 0.12, "HSE06": 0.13}}, {"line": "In 3d of atom 9", "is": "a metal with a share of the trapped electrons", "neighbours": "O at 2.03, 2.16 and 2.19 Å; nearest metal Zn at 2.69 Å", "from_the_defect_Å": 1.64, "in_the_perfect_film": "O at 1.99, 2.01, 2.10 and 2.10 Å; nearest metal Zn at 3.15 Å", "moved_from_there_Å": 0.43, "s_electrons_gained_in_r²SCAN": 0.1, "initial-state_shift_in_r²SCAN_eV": 0.53, "of_which_the_change_from_the_perfect_film_eV": 0.44, "shift_with_the_hole_eV": {"r²SCAN": 0.08, "LAK": 0.04, "HSE06": 0.08}}], "other_atoms_within_4_Å": {"columns": "the atom (and its neighbours), its distance from the defect in Å, its initial-state shift in r²SCAN, and the change in that from the perfect film, in eV", "rows": ["Zn 42 (3 O, was 4 O) 1.73 0.89 0.96", "Zn 45 (3 O, was 4 O) 1.77 1.21 1.05", "In 0 (5 O and 1 H, was 5 O) 1.96 0.41 0.10", "O 84 (In2Ga2) 2.47 0.63 -0.16", "O 151 (InZn3, was In2Zn) 2.48 -0.42 -0.19", "O 157 (InGa2Zn) 2.57 0.70 0.15", "Ga 36 (4 O) 2.67 0.04 -0.05", "O 123 (In2Ga) 2.75 0.23 -0.18", "O 102 (In2Zn2) 2.80 -0.10 0.06", "O 153 (In2GaZn) 2.84 0.45 0.12", "O 80 (InGaZn2) 2.85 0.31 -0.10", "Zn 54 (5 O, was 4 O) 3.03 -0.05 -0.31", "O 108 (In2Ga) 3.07 0.08 0.07", "Ga 39 (5 O) 3.12 0.26 0.12", "O 105 (InGaZn2) 3.31 0.04 0.00", "O 145 (In2GaZn) 3.35 -0.19 -0.24", "O 138 (In2Ga2) 3.39 0.15 -0.18", "O 137 (In2Zn) 3.43 -0.72 -0.25", "O 100 (Ga2Zn) 3.43 0.44 0.00", "O 144 (Ga2Zn2) 3.43 0.40 0.05", "O 139 (InGaZn) 3.60 -0.11 -0.04", "O 154 (InZn2) 3.78 -0.43 0.07", "Zn 69 (4 O) 3.96 -0.17 0.04"]}, "initial-state_shifts_in_r²SCAN_of_the_cell's_90_O": {"mean_change_from_the_perfect_film_of_the_17_within_4_Å_eV": -0.07, "greatest_eV": {"here": 0.83, "at_the_same_sites_in_the_perfect_film": 0.9}, "number_over_+0.8_eV": {"here": 1, "at_the_same_sites_in_the_perfect_film": 1}}, "rough_addition_to_the_shifts_beside_the_defect_if_it_were_alone,_with_no_background_or_free_carriers,_as_a_point_charge_in_the_film's_calculated_static_permittivity_eV": -0.2, "mean_seconds_for_one_hole_on_16_vCPUs,_with_the_last_two_starting_from_r²SCAN's_orbitals": {"the start in PBEsol": 207, "r²SCAN": 355, "LAK": 486, "HSE06": 2396}, "run_times": ["r²SCAN ground state, with core levels and field gradients, in VASP, 2 runs (161 atoms): 666 to 686 s each on 16 vCPUs (AMD EPYC).", "single points with a core hole in r²SCAN, then LAK, then HSE06, in VASP, 3 runs (161 atoms): 3,360 to 3,535 s each on 16 vCPUs (AMD EPYC, Intel Xeon).", "LAK ground state, with core levels and field gradients, in VASP (161 atoms): 998 s on 16 vCPUs (AMD EPYC).", "HSE06 ground state, with core levels and field gradients, in VASP (161 atoms): 2,306 s on 16 vCPUs (Intel Xeon)."]}